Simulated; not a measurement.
{"formula": "Ca2FeSn2", "space_group": "C2/m", "property": "altermagnetism and spin splitting", "method": {"name": "r²SCAN", "program": "dft", "known_error": "Its classing of a given order agreed with a second analysis for all 137 antiferromagnets in our tests, so it is as sure as the calculated order and structure."}, "notes": ["In the calculated order, spins are opposed in half of the Fe–Fe pairs at 3.66 Å and in all at 4.69 Å. The real crystal's pattern can be another.", "The values leave out spin–orbit coupling.", "The remaining notes are on the crystal's structure and ground state.", "r²SCAN puts the magnetic metals Cr, Fe and Co too low in energy beside many of their compounds, so one that has been made can seem unstable, most of all where that element is among its competing phases.", "A non-collinear magnetic order, of which none was calculated, may be lower.", "r²SCAN can give a metal moments that are too large, or that the real one lacks, and can choose the wrong order."], "caution": "The crystal's structure or ground state is in some doubt; see the notes after the results.", "structure": {"cell": {"a": 11.369, "b": 4.691, "c": 11.091, "beta": 118.74}, "sites": [["Ca", "4i", 0.002, 0, 0.3333], ["Ca", "4i", 0.1825, 0, 0.1037], ["Fe", "4i", 0.2795, 0, 0.6387], ["Sn", "4i", 0.345, 0, 0.4299], ["Sn", "4i", 0.4851, 0, 0.1257]], "relaxed_in": "r²SCAN", "starting_structure": "a guess, made by putting other elements into a known structure and scaling its cell"}, "values": {"is_altermagnet": false, "largest_spin_moment_within_a_sphere_μB": 2.97}, "ground_state": {"method": "r²SCAN", "program": "dft", "energy_above_hull_meV_per_atom": 149, "magnetic_order": "antiferromagnetic"}, "notes_on_the_results": {"notes": ["It isn't an altermagnet, since a translation takes one spin's atoms to the other's, which makes the two spins' bands the same at every k-point. None of the orders that were searched is one.", "The remaining notes are on the crystal's structure and ground state.", "In its magnetic order, a distortion strains the crystal by up to 0.3% and shifts atoms by up to 0.02 Å, which is averaged out in the structure that is given."]}}